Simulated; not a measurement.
{"formula": "Pt2ZnIn", "space_group": "P4/mmm", "property": "relaxed structure and formation energy", "method": {"name": "r²SCAN", "program": "our DFT code", "known_error": "On alloys and other crystals with few anions or none in our tests, it missed measured formation enthalpies by 0.05 eV per atom and volumes by 1.5% on average. Its competing phases and elements may have used any of our builds. Put on one zero, their energies agreed within 0.13 meV per atom in nine of ten, but about one magnetic run in fifty ended in another state."}, "notes": ["The values with spin–orbit coupling rest on a further run, with no atom moved. All the others leave it out. In our tests on six compounds, our DFT code and VASP differed by 0.01 eV per atom on average in the coupling's effect on the formation energy.", "The hull is built from a list of measured and predicted phases of these elements, in the same method. Most of those were relaxed by a learned potential and then loosely by DFT, which in a few left the potential's cell as it was.", "In our tests the cohesive energies of 22 transition metals missed by 0.4 eV per atom on average, and a compound carries its elements' errors in proportion.", "The states at the Fermi level are averaged over about 0.1 eV.", "The formation energy is relative to fcc Pt, hcp Zn and tetragonal In.", "Our list of phases has no other structure of this formula, so none was compared."], "values": {"formation_energy_eV_per_atom": -0.522, "energy_above_hull_meV_per_atom": 107, "cohesive_energy_eV_per_atom": 4.33, "band_gap_eV": 0.0, "states_at_fermi_level_per_eV_per_atom": 0.33, "unenhanced_sommerfeld_coefficient_mJ_per_K2_per_mol_of_atoms": 0.78, "density_g_per_cm3": 14.97, "volume_Å3_per_atom": 15.82, "magnetic_order": "none", "formation_energy_with_spin_orbit_eV_per_atom": -0.486, "band_gap_with_spin_orbit_eV": 0.0, "states_at_fermi_level_with_spin_orbit_per_eV_per_atom": 0.33, "dimensions_of_bonding": 3, "is_polar": false, "nearest_neighbours_Å": {"Pt–Zn": 2.67, "Pt–In": 2.86}, "neighbours": {"Pt": "4 Zn at 2.67 Å, 4 In at 2.86 Å and 4 Pt at 2.96 Å", "Zn": "8 Pt at 2.67 Å and 4 Zn at 2.96 Å [distorted cuboctahedron]", "In": "8 Pt at 2.86 Å and 4 In at 2.96 Å [cuboctahedron]"}, "shortest_distances_of_other_pairs_Å": {"Zn–In": 3.6}, "lowest_mixture_of_other_formulas": [{"formula": "PtIn", "space_group": "P6_3/mmc", "share_of_atoms": 0.5, "formation_energy_eV_per_atom": -0.626, "structure_is_from": "OQMD"}, {"formula": "PtZn", "space_group": "P4/mmm", "share_of_atoms": 0.5, "formation_energy_eV_per_atom": -0.632, "structure_is_from": "the Materials Project"}], "energy_above_that_mixture_meV_per_atom": 107}, "structure": {"cell": {"a": 2.963, "c": 7.206}, "sites": [["Pt", "2g", 0, 0, 0.2288], ["Zn", "1c", 0.5, 0.5, 0], ["In", "1d", 0.5, 0.5, 0.5]], "relaxed_in": "r²SCAN", "before_relaxation": {"source": "a guess, made by putting other elements into a known structure and scaling its cell", "space_group": "P4/mmm", "cell": {"a": 2.977, "c": 7.319}, "sites": [["Pt", "2g", 0, 0, 0.2639], ["Zn", "1c", 0.5, 0.5, 0], ["In", "1d", 0.5, 0.5, 0.5]]}}, "notes_on_the_results": {"notes": ["DFT reaches this structure both by itself and after a learned potential has taken the relaxation's first steps. No distortion of lower symmetry was looked for, except any that an order of spins or orbitals brings, so the crystal may be unstable against one.", "No lower state came from starting with parallel spins."]}, "run_times": {"relaxation_and_ground_state": ["The learned potential PET-MAD, first guess at the structure, which DFT may not use (4 atoms): 13 s on 4 vCPUs (AMD EPYC).", "Our DFT code, r²SCAN single point, 5 runs (4 atoms): from 6 s (128 k-points, spin-polarised) to 9 s (486 k-points, spin-polarised, light settings) on 4 vCPUs (AMD EPYC), summing to 38 s.", "Our DFT code, r²SCAN relaxation, 2 runs (4 atoms): 10 s (256 k-points, 6 steps) and 12 s (588 k-points, 5 steps) on 4 vCPUs (AMD EPYC).", "Our DFT code, r²SCAN relaxation (4 atoms, 3,388 k-points, 6 steps): 12 s on 16 vCPUs (AMD EPYC).", "Our DFT code, r²SCAN single point with band energies (4 atoms, 726 k-points, bands at 288 k-points): 13 s on 4 vCPUs (AMD EPYC).", "Our DFT code, r²SCAN single point with density of states (4 atoms, 2,250 k-points): 15 s on 4 vCPUs (AMD EPYC).", "Our DFT code, r²SCAN+SOC single point with density of states (4 atoms, 2,250 k-points): 14 s on 16 vCPUs (AMD EPYC).", "Together these used 14 vCPU-minutes."]}}